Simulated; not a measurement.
{"formula": "CsLi2TlCl6", "space_group": "Cm", "property": "spin–orbit splittings at the band edges", "method": {"name": "r²SCAN with spin–orbit coupling", "program": "dft", "known_error": "In our tests on 11 semiconductors with no atom heavier than tellurium, r²SCAN's split-off energies were typically 5% under the measured ones (in Carrier and Wei, arXiv:cond-mat/0403409), while its gaps are usually too narrow, and its spin splittings have had only one test against measurement (Sakano et al., arXiv:1205.3005)."}, "notes": ["The bands, and so the gap, were made self-consistent with spin–orbit coupling, with no atom moved.", "Coordinates of k are in the reciprocal axes of the conventional cell.", "The remaining notes are on the crystal's structure and ground state.", "The gap of a halide in r²SCAN+rVV10 is typically 25 to 35% too narrow, by our tests."], "values": {"r²SCAN_gap_without_the_coupling_eV": 2.48, "r²SCAN_gap_with_the_coupling_eV": 2.49, "valence_top_at": "zone-boundary point k = (1, 0, −0.5)", "conduction_bottom_at": "Γ", "valence_spin_splitting_meV": 0, "valence_spin_splitting_coefficient_α_eV_Å": "under 0.05", "conduction_spin_splitting_meV": 0, "conduction_spin_splitting_coefficient_α_eV_Å": "under 0.05"}, "structure": {"cell": {"a": 11.951, "b": 7.282, "c": 8.733, "beta": 132.17}, "sites": [["Cs", "2a", 0, 0, 0], ["Li", "2a", 0.2795, 0, 0.6688], ["Li", "2a", 0.5136, 0, 0.2967], ["Tl", "2a", 0.8178, 0, 0.3422], ["Cl", "2a", 0.0876, 0, 0.6811], ["Cl", "2a", 0.5078, 0, 0.014], ["Cl", "4b", 0.2327, 0.2692, 0.4865], ["Cl", "4b", 0.3249, 0.2439, 0.154]], "relaxed_in": "r²SCAN+rVV10", "starting_structure": "a calculated one from the Alexandria database"}, "ground_state": {"method": "r²SCAN+rVV10", "program": "dft", "energy_above_hull_meV_per_atom": 55, "magnetic_order": "none"}, "notes_on_the_results": {"notes": ["Without the coupling, neither edge is a threefold level that lies clear of the other bands, so no split-off energy is given.", "Spins at the valence edge: the band's two branches lie within 1 meV of each other. Near the zone-boundary point k = (1, 0, −0.5) they have no splitting that is linear in k, or one with a coefficient under 0.05 eV Å. The fit gives about 0.016, which is too small to be resolved here.", "Spins at the conduction edge: the band's two branches lie within 1 meV of each other. Near Γ they have no splitting that is linear in k, or one with a coefficient under 0.05 eV Å. The fit gives about 0.032, which is too small to be resolved here."]}, "run_times": {"this_property": ["r²SCAN single point, 2 runs (10 atoms): 14 s (32 k-points) and 18 s (150 k-points) on 4 vCPUs (Intel Xeon).", "r²SCAN single point with band energies (10 atoms, 32 k-points, bands at 75 k-points): 9 s on 16 vCPUs (Intel Xeon).", "r²SCAN single point with band energies (10 atoms, 32 k-points, bands at 10 k-points): 16 s on 4 vCPUs (Intel Xeon).", "r²SCAN+SOC single point with band energies (10 atoms, 32 k-points, with a search for the band edges over many further k-points): 39 s on 16 vCPUs (Intel Xeon).", "Together these used 16 vCPU-minutes."]}}